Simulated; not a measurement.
{"formula": "Pt2GeO6", "space_group": "C2/m", "property": "refractive index and optical absorption", "method": {"name": "r²SCAN+rVV10 by independent particles, moved to HSE06's gap, without excitons, local fields, phonons or spin–orbit coupling", "program": "dft", "known_error": "In our tests on 54 crystals with direct gaps over 1.2 eV, it missed the refractive index measured below the gap by 3% on average, while Abbe numbers were about a quarter too high, and absorption near the edge was often only half the measured."}, "notes": ["Local fields would lower the index and the absorption most for light polarised perpendicular to its layers. In our tests on four layered semiconductors, that index less the one within the layers was 0.2 to 0.6 too high, so a large birefringence may be half the real one, and a small one many times too small or of the wrong sign. If p, d or f levels of Pt form a band edge, spin–orbit coupling mixes them, which can brighten a weak or forbidden transition, though not one that parity forbids, and can shrink the spread between polarisations.", "If this gap lies between the filled and the empty d levels of Pt, excitations within that shell can absorb light far below it.", "The onsets share the error of HSE06's gap. We have no test on such crystals, and in our tests on nine compounds of Pd, Pt or Ir without moments, none an oxide, fluoride or chloride, HSE06 missed the measured gap by 0.3 eV on average, either way.", "Coordinates of k are in the reciprocal axes of the conventional cell.", "The remaining notes are on the crystal's structure and ground state.", "In our tests on compounds of Rh, Ir, Pd, Pt or Au with oxygen or a halogen, the gap in r²SCAN+rVV10 was typically 30 to 50% narrower than HSE06's, which may itself be too wide."], "structure": {"cell": {"a": 12.246, "b": 3.026, "c": 5.577, "beta": 95.34}, "sites": [["Pt", "4i", 0.3368, 0, 0.6712], ["Ge", "2a", 0, 0, 0], ["O", "4i", 0.1535, 0, 0.089], ["O", "4i", 0.1731, 0, 0.568], ["O", "4i", 0.4984, 0, 0.7755]], "relaxed_in": "r²SCAN+rVV10", "starting_structure": "a calculated one from the Alexandria database"}, "values": {"refractive_index_at_long_wavelengths": 2.36, "electronic_permittivity": 5.56, "refractive_index_at_589_nm": 2.45, "refractive_index_at_589_nm_by_polarisation": {"at 40° from c": 2.08, "along b": 2.57, "at 45° from a": 2.64}, "birefringence_at_long_wavelengths": 0.503, "birefringence_at_589_nm": 0.557, "abbe_number": 21, "onset_of_direct_absorption_at_1_per_μm_eV": 3.68, "onset_above_band_gap_eV": 0.44, "onset_of_direct_absorption_at_10_per_μm_eV": 4.25, "direct_absorption_at_589_nm_per_μm": 0, "efficiency_of_an_ideal_solar_cell_0.5_μm_thick_by_direct_absorption_percent": 0.5}, "ground_state": {"method": "r²SCAN+rVV10", "program": "dft", "energy_above_hull_meV_per_atom": 107, "magnetic_order": "none"}, "notes_on_the_results": {"notes": ["Every transition is moved up by 1.37 eV, which makes the least direct gap 3.62 eV, as in HSE06. The band gap in HSE06 is 3.24 eV, and without phonons nothing is absorbed between the two.", "The transition across r²SCAN+rVV10's least direct gap, at a point near k = (0.25, 0, 0.03), is weak: its Kane energy 2|p|²/m is 0.08 eV, as a mean over polarisations. The first transition at that point whose mean Kane energy is 1 eV or more lies 1.65 eV higher.", "Some polarisation reaches 1 per μm at 3.62 eV, and at 4.01 eV all of them do, a spread of 0.39 eV. The first polarisation lies nearly perpendicular to the bc plane and the last at 27° from c, 60° apart.", "Up to 11 eV, the mean ε₂, smoothed, has peaks of 7.9 at 6.4 eV and 8.2 at 7.2 eV."]}, "run_times": {"this_property": ["HSE06 single point with band energies (9 atoms, 96 k-points, bands at 5 k-points): 18 s on 16 vCPUs (AMD EPYC).", "r²SCAN+rVV10 single point with independent-particle optics, 2 runs (9 atoms, 162 k-points): 22 s (1 k-point for the optics, 23 empty bands) and 4.2 min (35 empty bands) on 4 vCPUs (AMD EPYC).", "Together these used 23 vCPU-minutes."]}}